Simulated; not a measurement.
{"formula": "LaTmO3", "space_group": "Pnma", "property": "point defect", "of": {"defect": "Cl on O's site", "site": ["O", "4c", 0.4485, 0.25, 0.6212]}, "method": {"name": "r²SCAN supercell at one k-point, searched from several starting structures in PBEsol, relaxed in VASP, given its energies by single points in our DFT code, corrected for its size, and set against HSE06's band edges", "program": "VASP 6.6.1 for the supercells' structures, with our DFT code for their energies, our DFT code for the band edges and the permittivity, and pydefect 0.10.1 for the correction", "known_error": "Twenty donors' levels were 0.15 eV from measured ones on average, but the seven deeper than 0.1 eV were 0.4 off and the worst 1.4; formation energies were 0.5 eV off for Schottky and Frenkel pairs, nearly all in halides, and a like calculation of neutral oxygen vacancies was 0.8 eV off. All those tests but the oxygen vacancies' had VASP's energies for the supercells, and not our DFT code's. The cells weren't relaxed again in our DFT code, which would usually change the energies only slightly."}, "notes": ["Charges from +1 to −1 were calculated, in a supercell of 80 atoms whose images lie 11.7 Å apart. There, at one mean-value k-point, away from Γ, VASP relaxed twelve defect structures with PBEsol, and then, with r²SCAN, the best at each charge that the defect held. A relaxation stops, often at its first step in the second functional, once it is predicted to gain under 4 meV more in the first or 8 meV in the second, and that gain is counted. One that runs out of steps may have up to 50 meV left. The size correction (after Kumagai and Oba) uses a static permittivity of 27 to 38 by axis. Of two sites it is on the one that is lowest at a charge of +1, by 0.13 eV in PBEsol. Its other charges were started only there, and on another site its levels may differ.", "Aligned by the mean electrostatic potential, HSE06's valence-band top lies 0.73 eV below r²SCAN's, and its conduction-band bottom 0.66 eV above r²SCAN's, whose gap is 5.07 eV with the supercell's settings. The 4f electrons of Tm are held in the core, so any band edge, level or trapping that they would bring is left out. Unless it is said below, a deep level stays put while those edges move, so its depth changes by that edge's shift.", "The competing phases have Tm only as trivalent, so a real phase with another valence could raise the defect's least cost.", "The remaining notes are on the crystal's structure and ground state.", "Tm is calculated as trivalent, with its 4f electrons held in the core, so their moment and levels are left out. Its PAW file is pslibrary's, regenerated with an added f projector that was set by agreement with VASP.", "Tm's empty 4f level may really lie below the conduction band, and narrow the gap.", "The gap in r²SCAN is usually too narrow, unless a real 4f level lies inside it."], "caution": "Some of these results are doubtful; see the notes after them.", "structure": {"cell": {"a": 6.017, "b": 8.394, "c": 5.828}, "sites": [["La", "4c", 0.0487, 0.25, 0.4854], ["Tm", "4a", 0, 0, 0], ["O", "4c", 0.4485, 0.25, 0.6212], ["O", "8d", 0.196, 0.5645, 0.6944]], "relaxed_in": "r²SCAN", "starting_structure": "a calculated one from the Materials Project"}, "values": {"host_band_gap_eV": 6.45, "stable_charges": [1, 0], "further_charges_may_be_stable": true, "transition_levels": [{"charges": "+1/0", "above_valence_band_eV": null, "below_conduction_band_eV": null}], "formation_energy_with_fermi_level_at_valence_band_top_eV": {"+1": -2.21, "0": null}, "formation_energy_with_fermi_level_in_mid_gap_eV": 1.01, "growth_for_these_energies": {"favours_the_defect": "most", "chemical_potentials_from_elements_at_0_K_eV": {"Cl": -4.38, "O": -6.15}, "in_equilibrium_with": ["elemental La", "solid Tm₂O₃ from the Materials Project", "solid LaOCl from the Materials Project"]}, "unpaired_electrons": {"+1": 0, "0": 1}}, "ground_state": {"method": "r²SCAN", "program": "our DFT code", "energy_above_hull_meV_per_atom": 0, "magnetic_order_without_4f_moments": "none"}, "notes_on_the_results": {"notes": ["The formation energies and levels are from single points in our DFT code with r²SCAN, at the same k-point, on the structures that VASP relaxed: the perfect cell's and the defect's at charges of +1, 0 and −1, and also as the trapped electron distorts it. The elements' energies are our DFT code's too, as the chemical potentials are. The structures, the spins, the orbitals that decide which states count and the relaxation that follows a capture are VASP's. So are r²SCAN's own gap and band edges above. Our DFT code holds the 4f electrons of Tm in the core too, with an f projector that was set by agreement with VASP.", "It isn't known whether the defect can turn negative.", "At a charge of +1, it has 2 Tm at 2.56 Å and 2 La at 2.72 to 2.90 Å, where O had 2 Tm at 2.24 Å and 2 La at 2.37 to 2.53 Å. At a charge of 0 the defect has the localised electron. 92% of its orbital is on one La. The La's 7 bonds to O, of 2.31 to 3.24 Å, change by between −0.03 and +0.17 Å, and its bond to Cl, of 2.90 Å, lengthens by 0.01 Å.", "The following capture's numbers are only for information, and aren't settled, since the energy of one of its two charges isn't. At a charge of 0 the defect can capture a hole from the valence-band top, which frees 5.59 eV. The atoms then move, by 2.2 amu^½ Å in mass-weighted distance, and give 1.01 eV to phonons, so the emission peaks at 4.58 eV. Of that relaxation, 0.35 eV is the correction for the cell's size, mostly for the ions' polarisation beyond it. The motion and its forces are only those within the cell. By the forces that set off that motion, the phonons' mean energy is 50 meV, and so the Huang–Rhys factor is 20. That makes the band 0.53 eV wide at half its height in the cold, and 0.61 eV at 300 K. The two states' parabolas cross 5.2 eV up, which is the classical barrier to capture without light. Any error in HSE06's gap passes into these energies.", "Much of the conduction-band bottom lies on La, whose 4f levels r²SCAN misplaces, so the defect's levels are less sure than usual. At a charge of −1 the extra electrons spread widely from each of the search's usual starting structures that settled in PBEsol, whose conduction band lies too low. So four distorted starting structures were relaxed again at a k-point where that band lies 0.07 eV higher. None gave a settled structure with those electrons localised in the gap. A DX centre isn't ruled out.", "At a charge of 0 the electron settles on La, whose empty 4f levels r²SCAN puts too low, so that charge's energy and levels aren't settled.", "These numbers aren't settled, and are only for information. With the Fermi level at the valence-band top, the formation energy came out at 3.37 eV at a charge of 0. A localised carrier's energy is from an orbital of the distorted cell without it, and moves with its band edge from r²SCAN to HSE06. Counted from the valence-band top, the runs put the level (+1/0) at 5.59 eV.", "Cl₂ and O₂ are taken as no richer than at 1000 K and 1 bar, and all else is at 0 K. With the Fermi level less than 2.21 eV above the valence-band top its energy is below zero, so it would form until it had pushed the Fermi level back. The supercell's shape and volume were held, and the strain around this Cl reaches its images, so the formation energies may be too high or too low.", "Only the nearest neighbours are listed, so longer bonds may be left out. HSE06 often makes so wide a gap too narrow, by a few tenths of an eV or, in the widest, by over 2 eV, so levels may lie further from one edge or both than is given, and one just inside the true gap may be missed. The edges' error also passes into the formation energies of charged states, and of those with a shallow or localised carrier.", "Since r²SCAN puts La's 4f levels too low, the charge of 0 may not be stable at all.", "The remaining notes are on the crystal's structure and ground state.", "Learned potentials relaxed some other structures of this formula and put them higher, and DFT didn't calculate them, so one may still be lower."]}, "run_times": {"this_property": ["Our DFT code, r²SCAN single point (20 atoms, 36 k-points): 16 s on 4 vCPUs (Intel Xeon Platinum 8259CL).", "Our DFT code, HSE06 single point with band energies (20 atoms, 24 k-points, bands at 2 k-points): 2.2 min on 16 vCPUs (Intel Xeon).", "Our DFT code, r²SCAN single point with band energies (20 atoms, 64 k-points, bands at 4 k-points): 24 s on 4 vCPUs (Intel Xeon 6975P-C).", "Our DFT code, r²SCAN DFPT Γ-point phonons, permittivity and Born charges with their ground state (20 atoms, 36 k-points, 144-point k-mesh for the field's response in a reduced basis): 3.9 min on 16 vCPUs (AMD EPYC).", "pydefect, finite-size charge corrections, 19 runs: 1 to 3 s each on 4 vCPUs, summing to 49 s.", "Our DFT code, r²SCAN single point, 5 runs (80 atoms, 1 k-point): from 24 s to 83 s (spin-polarised) on 16 vCPUs (Intel Xeon), summing to 4.3 min.", "Our DFT code, r²SCAN single point with band energies (20 atoms, 64 k-points, bands at 14 k-points): 14 s on 16 vCPUs (Intel Xeon).", "Its runs, timed or not, include those on the perfect crystal, and any on an element, but not those behind its hull of competing phases."]}}